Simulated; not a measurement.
{"formula": "Nb2CP", "space_group": "P6_3/mmc", "property": "electric field gradients and quadrupole couplings", "method": {"name": "r²SCAN", "program": "dft", "known_error": "In our tests on 74 crystals, 83 quadrupole couplings of various elements lay typically 10% from the measured ones, and within 25% four times in five, though small ones can be far off."}, "notes": ["The gradients are for atoms at rest. Vzz is the tensor's principal value of largest size. A coupling is the size of eQVzz/h, for the isotope's tabulated quadrupole moment Q (Stone, IAEA, INDC(NDS)-0833, 2021)."], "caution": "Some of these results are doubtful; see the notes after them.", "values": {"sites": {"Nb": {"Vzz_1e21_V_per_m2": 0.41, "asymmetry": 0.0, "Vzz_axis": "along c", "isotope": "93Nb", "quadrupole_coupling_size_MHz": 3.16, "highest_NQR_line_MHz": 0.526}, "C": {"Vzz_1e21_V_per_m2": 0.36, "asymmetry": 0.0}, "P": {"Vzz_1e21_V_per_m2": -1.5, "asymmetry": 0.0}}}, "structure": {"cell": {"a": 3.306, "c": 11.542}, "sites": [["Nb", "4f", "1/3", "2/3", 0.5997], ["C", "2a", 0, 0, 0], ["P", "2c", "1/3", "2/3", 0.25]], "relaxed_in": "r²SCAN", "starting_structure": "a calculated one from the Materials Project"}, "ground_state": {"method": "r²SCAN", "program": "dft", "energy_above_hull_meV_per_atom": 11, "magnetic_order": "none"}, "notes_on_the_results": {"notes": ["By Löwdin's projections, Nb's d orbitals hold 4.16 electrons, and dxy + dx²−y² − (dxz + dyz)/2 − dz² is +0.04, with z along the axis of Vzz. These counts move charge from anions to cations, so they compare only between sites with like neighbours, and to about 0.03 electron. A positive imbalance makes Vzz more positive, but uneven p orbitals, which aren't counted, often outweigh it.", "At C and P, a coarser mesh of k-points may change the gradient by up to a quarter, or by 0.04 × 10²¹ V/m² where it is small."]}, "run_times": {"this_property": ["r²SCAN single point with electric field gradients (8 atoms, 4,375 k-points): 7 s on 16 vCPUs (AMD EPYC).", "r²SCAN single point with electric field gradients (8 atoms, 2,166 k-points): 8 s on 4 vCPUs (AMD EPYC).", "r²SCAN single point (8 atoms, 1,125 k-points): 5 s on 4 vCPUs (AMD EPYC).", "Together these used 2.7 vCPU-minutes."]}}